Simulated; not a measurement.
{"compound": "Au3(C5HF6N2)3", "formula": "C15H3Au3F18N6", "g_per_mol": 1200.1, "ligands_with_charges_guessed_from_their_bond_lengths": {"C5HF6N2": "FC(F)(F)c1cc(C(F)(F)F)[n-]n1, bound by 2 N to 2 metal atoms"}, "crystal": "The start is a measured structure (at 100 K, Mohammad A. Omary et al., 2005, doi:10.1021/ic0508730; COD 4309968). As it's used here, it's in P-1 and is made of molecules, with 2 C15H3Au3F18N6 in a primitive cell.", "method": "Plane-wave PAW DFT in VASP 6.6.1, at 520 eV, without spin–orbit coupling. rev-vdW-DF2 relaxed the crystal, with its cell and in its starting symmetry unless a mode at Γ proved clearly unstable, and the free molecule. r²SCAN-D4, r²SCAN+rVV10 and, in all but the dearest crystals, PBE0-D4 are single points on those structures. The compound is taken to stay this crystal and to evaporate whole: melting, other crystal forms, the loss of a ligand and decomposition weren't calculated, so a value doesn't show that it can be sublimed. Each molecule is in a cube that keeps it over 9 Å from its images, with a dipole correction. The crystal's k-mesh is 2×2×2 for its energies, in a primitive cell of 9.1×11.8×12.1 Å. PBE0's exact exchange is cut off at 7 Å in both phases. No other size of molecule was tried in the vapour. Its vibrations weren't calculated, so it has no vapour pressure, and the crystal's stability is untested.", "known_errors": ["In a check against measurements, rev-vdW-DF2 met our marks for enthalpies and temperatures, but missed our mark for changes between like compounds. They're mostly halides, carbonyls, cyclopentadienyls and β-diketonates, with no amide or alkoxide. Some vibrations, single points and gases' shapes were redone after its first scores.", "On 69 measured crystals the enthalpy's mean error was 13% in rev-vdW-DF2, 13% in r²SCAN-D4, 19% in r²SCAN+rVV10 and 11% in PBE0-D4, with biases of +8%, +3%, +17% and +3%. Part of that is the measurements', as two of one compound differ by 13% on average, in the 39 that have several. In rev-vdW-DF2 the change between 92 like pairs was off by 14 kJ/mol (81% of its mean size), with the right sign in 40 of the 53 changes of 10 kJ/mol or more.", "On 29, the kelvins at which a measured pressure is reached were off by 8%, 12%, 8% and 12%, in that order of methods, and the pressures by a mean 1.0, 1.6, 1.0 and 1.7 powers of ten. For the 16 metal-organics, hypothetical packings included, log10 of the calculated pressure over the measured one averaged +1.2, +1.9, +0.1 and +2.4, and 9 M(acac)3's entropies of sublimation were 12 to 20% too high, which r²SCAN+rVV10's high enthalpies offset.", "Hypothetical packings were off by 24% in 25 enthalpies and 15% in 6 temperatures, in rev-vdW-DF2. The worst temperature, ZrBr4's, was off by -44%.", "A second DFT program, our DFT code, repeated 44 early crystals' static energies on the same structures. It differed by a mean 1.5% in r²SCAN+rVV10, but was always lower in rev-vdW-DF2: by 4 to 7% for compounds with carbon, and by up to 18% for halides.", "In small crystals, 680 eV (six tested) or finer grids (five) moved the static energies by 0.6% at most. Another 3 Å on the least vacuum and the mesh's least repeat (eleven) moved them by up to 0.3%, or 2% in SbI3. A larger cell for the vibrations moved six crystals' entropies by up to 1.6%, and their lowest optical modes by up to 7%, but in 39 whose first cell had forces of over 0.04 eV/Å it moved the entropy by up to 6%, and in 17 of those a low mode by 10 to 58%. ", "For a random 30 early molecules of over 35 atoms, a longer search of the gas's shapes, from another seed, gained at most 0.6 kJ/mol (0.3% of the static energy). "], "spin": {"net_unpaired_electrons": "0", "about": "No other spin of the crystal's own molecule was calculated. The monomer's spin was chosen separately."}, "sublimation": [{"change": "Au3(C5HF6N2)3, crystal → Au3(C5HF6N2)3, gas", "static_energy_kJ_per_mol": {"rev-vdW-DF2": 163.3, "r²SCAN-D4": 169.2, "r²SCAN+rVV10": 204.7, "PBE0-D4": 154.5, "range": "50.2 kJ/mol, 29% of their mean size"}, "enthalpy_at_298_K_kJ_per_mol_guessed_as_2RT_less": {"rev-vdW-DF2": 158.4, "r²SCAN-D4": 164.3, "r²SCAN+rVV10": 199.7, "PBE0-D4": 149.6, "range": "50.1 kJ/mol, 30% of their mean size"}}, {"change": "1/3 Au3(C5HF6N2)3, crystal → AuC5F6HN2 (the monomer), gas", "static_energy_kJ_per_mol": {"rev-vdW-DF2": 313.9, "r²SCAN-D4": 327.6, "r²SCAN+rVV10": 343.9, "PBE0-D4": 313.9, "range": "30.0 kJ/mol, 9% of their mean size"}, "enthalpy_at_298_K_kJ_per_mol_guessed_as_2RT_less": {"rev-vdW-DF2": 308.9, "r²SCAN-D4": 322.6, "r²SCAN+rVV10": 338.9, "PBE0-D4": 308.9, "range": "30.0 kJ/mol, 9% of their mean size"}}], "parts_of_the_first_static_energy_kJ_per_mol": {"parting_the_rigid_molecules_in_rev-vdW-DF2": 174.8, "their_relaxing_in_the_gas_in_rev-vdW-DF2": -11.5, "the_D4_term_of_r²SCAN-D4": 108.6, "the_D4_term_of_PBE0-D4": 189.2}, "in_rev-vdW-DF2": {"mean_bonds_Å": {"measured": {"Au–N": 1.997}, "relaxed_crystal": {"Au–N": 2.006}, "gas": {"Au–N": 2.002}}, "crystal": {"density_g_per_cm3": 3.442, "short_contacts_between_molecules_Å": {"F···H": 2.36, "F···F": 2.64, "F···C": 3.04, "Au···Au": 3.89}, "space_group": "P-1", "hall_symbol": "-P 1", "cell_Å_and_degrees": [9.055, 11.796, 12.122, 65.825, 80.559, 80.261], "fractional_sites": "Au 0.1880 0.0269 0.3121; Au 0.3190 0.2060 0.4218; Au 0.2545 0.9130 0.6060; F 0.0462 0.2189 0.9927; F 0.2589 0.2744 0.8813; F 0.2520 0.0876 0.0301; F 0.1706 0.8004 0.2042; F 0.9431 0.8880 0.2355; F 0.9842 0.6839 0.2916; F 0.2554 0.4968 0.2929; F 0.4580 0.5141 0.1624; F 0.2403 0.6092 0.0975; F 0.0556 0.5166 0.7720; F 0.2801 0.5759 0.7479; F 0.0825 0.6819 0.8048; F 0.5475 0.3493 0.4930; F 0.3310 0.3964 0.5847; F 0.5361 0.3412 0.6788; F 0.4142 0.7673 0.8562; F 0.2190 0.8678 0.9233; F 0.4426 0.8584 0.9768; N 0.2380 0.1993 0.2006; N 0.1362 0.8558 0.4256; N 0.2671 0.2773 0.2496; N 0.1584 0.8120 0.5446; N 0.3734 0.1341 0.5929; N 0.3501 0.0147 0.6668; C 0.2560 0.3886 0.0495; C 0.0594 0.6642 0.5173; C 0.4505 0.0944 0.7736; C 0.2321 0.2655 0.0799; C 0.0769 0.7674 0.4079; C 0.2769 0.3919 0.1592; C 0.1126 0.6966 0.6007; C 0.4333 0.1834 0.6563; C 0.3954 0.9899 0.7762; C 0.1970 0.2111 0.9969; C 0.0440 0.7851 0.2847; C 0.3075 0.5024 0.1787; C 0.1322 0.6184 0.7308; C 0.4624 0.3171 0.6034; C 0.3678 0.8708 0.8826; H 0.2594 0.4647 0.9605; H 0.0149 0.5780 0.5347; H 0.4943 0.1050 0.8464"}, "gas": {"Au3(C5HF6N2)3": {"search": "The learned potential OrbMol-v2 relaxed 16 shaken starts, with any groups turned, and no other isomer tried. DFT relaxed the shape that it has in the crystal's start, and the potential's lowest. The second ended lower, by 0.8 kJ/mol.", "ligand_atoms_at_bonding_distance": "Au has 2 N (×3)", "dipole_D": 0.06, "structure_Å": "Au 0.551 1.645 -0.876; Au 0.758 -0.485 1.722; Au -1.309 -1.160 -0.846; F 3.221 3.769 -1.291; F 1.585 4.850 -0.309; F 3.653 5.118 0.393; F 1.077 3.098 -3.921; F -0.564 4.163 -2.932; F -0.710 3.671 -5.071; F 1.942 0.831 4.659; F 3.567 -0.252 3.661; F 3.962 1.703 4.593; F -2.421 -2.262 -3.898; F -4.050 -1.190 -2.894; F -3.681 -0.864 -5.039; F 0.096 -4.300 4.604; F 1.713 -3.180 3.616; F 0.124 -2.100 4.671; F -2.305 -4.414 -1.204; F -3.888 -3.314 -0.160; F -3.321 -5.329 0.521; N 1.775 2.046 0.657; N -0.676 1.237 -2.404; N 1.852 1.192 1.708; N -1.419 0.102 -2.397; N -0.342 -2.158 1.731; N -1.191 -2.419 0.706; C 3.245 2.905 2.123; C -1.871 1.196 -4.306; C -1.374 -4.101 2.183; C 2.611 3.083 0.896; C -0.940 1.905 -3.551; C 2.735 1.699 2.598; C -2.144 0.066 -3.538; C -0.442 -3.165 2.627; C -1.819 -3.588 0.967; C 2.764 4.203 -0.080; C -0.282 3.208 -3.865; C 3.049 0.993 3.876; C -3.073 -1.064 -3.839; C 0.374 -3.182 3.878; C -2.832 -4.158 0.029; H 3.968 3.555 2.599; H -2.288 1.462 -5.270; H -1.681 -5.018 2.671"}, "AuC5F6HN2 (the monomer)": {"search": "The learned potential OrbMol-v2 relaxed 16 shaken starts, with its groups turned and its ligands swung about the metal. DFT relaxed the shape that it has in the crystal's start, and the potential's lowest. They ended within 0.3 kJ/mol. The potential then pulled loose donor atoms onto the metal, and searched again if that helped. DFT relaxed the result, which gained under 0.3 kJ/mol, if anything.", "net_unpaired_electrons": 0, "ligand_atoms_at_bonding_distance": "Au has 1 N", "dipole_D": 4.44, "structure_Å": "Au 0.876 1.470 0.534; F -2.793 -3.719 0.259; F -1.439 -3.601 1.988; F -3.161 -2.253 1.862; F 1.762 -0.131 -2.275; F -0.023 1.074 -2.670; F 0.112 -0.976 -3.463; N -0.788 -0.830 1.008; N -0.119 -0.166 0.072; C -1.048 -1.867 -1.005; C -1.356 -1.866 0.365; C -0.243 -0.747 -1.161; C -2.184 -2.849 1.122; C 0.397 -0.200 -2.384; H -1.358 -2.567 -1.772"}}}, "run_times": ["r²SCAN single point on a molecule, to choose its spin, in VASP, 3 runs (15 to 45 atoms): 62 to 111 s each on 16 vCPUs (AMD EPYC, Intel Xeon).", "rev-vdW-DF2 relaxation of a crystal and its cell in VASP (90 atoms): 2,962 s on 16 vCPUs (AMD EPYC).", "single points on a crystal, up to r²SCAN+rVV10, in VASP (90 atoms): 1,001 s on 16 vCPUs (Intel Xeon).", "single points on a crystal, up to PBE0, in VASP (90 atoms): 15,914 s on 32 vCPUs (AMD EPYC).", "rev-vdW-DF2 single point on a molecule in its crystal's shape, in VASP (45 atoms): 397 s on 16 vCPUs (AMD EPYC).", "a search of a molecule's shapes, with the learned potential OrbMol-v2, 3 runs (15 to 45 atoms): 19 to 77 s each on 8 vCPUs (AMD EPYC, Intel Xeon).", "rev-vdW-DF2 relaxation of a molecule in VASP, 5 runs (15 to 45 atoms): 544 to 3,448 s each on 16 vCPUs (AMD EPYC, Intel Xeon).", "single points on a molecule, up to r²SCAN+rVV10, in VASP, 2 runs (15 to 45 atoms): 197 to 1,209 s each on 16 vCPUs (AMD EPYC, Intel Xeon).", "single points on a molecule, up to PBE0, in VASP, 2 runs (15 to 45 atoms): 144 to 1,812 s each on 16 vCPUs (AMD EPYC)."]}